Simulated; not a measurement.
{"formula": "Co7NiSi16", "space_group": "Fm-3m", "property": "phonon-limited electrical resistivity", "method": {"name": "Harmonic phonons and their coupling to the electrons by linear response in r²SCAN, without spin–orbit coupling, and then the Boltzmann equation, whose result our own script scales to the converged plasma energy", "program": "dft", "known_error": "In our tests it gave 0.35 to 1.6 times the measured resistivities of 37 compounds, and typically 0.85 times."}, "notes": ["The resistivity is the ordered model's. Scattering by disorder is left out, and can far outweigh the phonons', so the disordered alloy's may be many times higher.", "The mesh of phonons stands for a supercell 15 Å wide. The electrons' smearing of 0.4 eV, with which the phonons were calculated, can hide a weak charge-density wave.", "In our tests on 20 superconductors, λ in r²SCAN was typically 1.5 times the value inferred from experiment."], "values": {"resistivity_300K_microohm_cm": 9.3, "resistivity_rise_300K_percent_per_K": 0.42, "resistivity_77K_microohm_cm": 0.76, "resistivity_of_8nm_wire_along_best_of_three_axes_300K_microohm_cm": null, "current_weighted_mean_free_path_300K_nm": 13, "drude_lifetime_300K_fs": 15, "electronic_thermal_conductivity_by_wiedemann_franz_300K_W_per_m_K": 79, "plasma_energy_eV": 5.9, "root_mean_square_fermi_speed_1e6_m_per_s": 0.78, "states_of_both_spins_at_fermi_level_per_eV_per_atom": 0.28, "electron_phonon_coupling_lambda": 0.33, "transport_electron_phonon_coupling": 0.32, "phonon_energy_below_which_half_of_the_transport_coupling_lies_meV": 34, "phonon_energy_below_which_half_of_the_resistivity_at_77K_lies_meV": 19}, "structure": {"cell": {"a": 10.639}, "sites": [["Co", "4a", 0, 0, 0], ["Co", "24d", 0, 0.25, 0.25], ["Ni", "4b", 0.5, 0.5, 0.5], ["Si", "32f", 0.1248, 0.1248, 0.1248], ["Si", "32f", 0.3737, 0.3737, 0.3737]], "relaxed_in": "r²SCAN", "starting_structure": "an ordered model of a disordered alloy, made by putting other elements into a structure from the Materials Project or the Crystallography Open Database and relaxing it with the learned potential PET-OMat"}, "ground_state": {"method": "r²SCAN", "program": "dft", "energy_above_hull_meV_per_atom": 0, "magnetic_order": "none"}, "notes_on_the_results": {"notes": ["In μΩ cm, the resistivity is 1207 times the transport coupling, λ_tr, over the square of the plasma energy in eV, times 0.87 for how fully 300 K excites the phonons, and times 0.97 for the rest: the current favours the states that scatter least, and the bands change within kT of the Fermi level. The rise with temperature and the value at 77 K are by Ziman's formula, which at 77 K lay 10 to 80% above the full Boltzmann equation in our tests.", "A square wire 8 nm wide along an edge of the cubic cell would have 21.3 μΩ cm, if its walls scatter every electron diffusely. That isn't converged, so it isn't among the values.", "The mean free path isn't scaled to the converged plasma energy, and its convergence with the mesh for the Fermi surface wasn't checked. With an eighth of the points on the mesh for the Fermi surface, the resistivity comes out within 1%, and the wire's differs by 36%. The density of states on the mesh for the Fermi surface is 3% below the converged one, so λ is probably about as much too low. The phonons' own mesh wasn't refined."]}, "run_times": {"this_property": ["r²SCAN single point, 2 runs (24 atoms): 7 s (3×3×3 k-mesh) and 17 s (7×7×7 k-mesh) on 4 vCPUs (AMD EPYC).", "r²SCAN relaxation (24 atoms, 5×5×5 k-mesh, 2 steps): 8 s on 16 vCPUs (AMD EPYC).", "r²SCAN DFPT electron–phonon coupling with its ground state, Boltzmann resistivity and Eliashberg equations (24 atoms, 4×4×4 k-mesh, 2×2×2 q-mesh, 12×12×12 fine k- and q-mesh): 15 h on 60 vCPUs (Intel Xeon).", "Together these used 878 vCPU-hours."]}}